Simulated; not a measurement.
{"formula": "La3Al", "space_group": "Pmmn", "property": "relaxed structure and formation energy", "method": {"name": "r²SCAN", "program": "dft", "known_error": "On alloys and other crystals with few anions or none in our tests, it missed measured formation enthalpies by 0.05 eV per atom and volumes by 1.5% on average. Its competing phases and elements may have used any of our builds. Put on one zero, their energies agreed within 0.13 meV per atom in nine of ten, but about one magnetic run in fifty ended in another state."}, "notes": ["The hull is built from a list of measured and predicted phases of these elements, in the same method. Most of those were relaxed by a learned potential and then loosely by DFT, which in a few left the potential's cell as it was.", "The states at the Fermi level are averaged over about 0.1 eV.", "A label such as La1 counts that element's sites, in the structure's order.", "The formation energy is relative to double hcp La and fcc Al."], "values": {"formation_energy_eV_per_atom": -0.233, "energy_above_hull_meV_per_atom": 26, "cohesive_energy_eV_per_atom": 4.08, "band_gap_eV": 0.0, "states_at_fermi_level_per_eV_per_atom": 1.06, "unenhanced_sommerfeld_coefficient_mJ_per_K2_per_mol_of_atoms": 2.5, "density_g_per_cm3": 6.0, "volume_Å3_per_atom": 30.7, "magnetic_order": "none", "dimensions_of_bonding": 3, "is_polar": false, "nearest_neighbours_Å": {"La–La": 3.21, "La–Al": 3.32}, "neighbours": {"La1": "8 La (2 at 3.21, 4 at 3.50 and 2 at 4.02 Å) and 4 Al (2 at 3.32 and 2 at 3.60 Å) [anticuboctahedron]", "La2": "8 La at 3.21 to 4.02 Å and 4 Al (2 at 3.35, 1 at 3.61 and 1 at 3.64 Å) [anticuboctahedron]", "Al": "12 La at 3.32 to 3.64 Å [anticuboctahedron]"}, "lowest_mixture_of_other_formulas": [{"formula": "La3Al2", "space_group": "Immm", "share_of_atoms": 0.625, "formation_energy_eV_per_atom": -0.373, "structure_is_from": "Alexandria"}, {"formula": "La", "share_of_atoms": 0.375}], "energy_above_that_mixture_meV_per_atom": 0}, "measured": ["Measured on AlLa3 (P63/mmc): band gap 0 eV (a metal, no gap).", "Measured on La3Al (P63/mmc): band gap 0 eV (a metal, no gap).", "Measured on La3Al (hexagonal, P63/mmc): density 5.971 g/cm³ (X-ray density)."], "structure": {"origin_choice": 2, "cell": {"a": 5.464, "b": 7.151, "c": 6.287}, "sites": [["La", "2a", 0.25, 0.25, 0.1154], ["La", "4e", 0.25, 0.0027, 0.6889], ["Al", "2b", 0.25, 0.75, 0.1856]], "relaxed_in": "r²SCAN", "before_relaxation": {"source": "a calculated one from the Alexandria database", "space_group": "Pmmn", "origin_choice": 2, "cell": {"a": 5.493, "b": 7.108, "c": 6.261}, "sites": [["La", "2a", 0.25, 0.25, 0.1189], ["La", "4e", 0.25, 0.0028, 0.6856], ["Al", "2b", 0.25, 0.75, 0.1839]]}}, "notes_on_the_results": {"notes": ["DFT reaches this structure both by itself and after a learned potential has taken the relaxation's first steps. No distortion of lower symmetry was looked for, except any that an order of spins or orbitals brings, so the crystal may be unstable against one.", "The crystal lies 26 meV per atom above another structure of this formula, one from the Materials Project in space group P6_3/mmc. That structure has a formation energy of −0.259 eV per atom and 30.9 Å³ per atom, and is listed with 8 atoms in its primitive cell. On its own mesh of k-points, that structure's gap is zero in r²SCAN. The Materials Project or the COD lists a sample in that space group.", "No lower state came from starting with parallel or opposed spins."]}, "run_times": {"relaxation_and_ground_state": ["The learned potential PET-MAD, first guess at the structure, which DFT may not use (8 atoms): 10 s on 4 vCPUs (Intel Xeon).", "r²SCAN single point, 18 runs (8 atoms): from 12 s (144 k-points, light settings) to 51 s (144 k-points, spin-polarised, light settings) on 4 vCPUs (Intel Xeon), summing to 9.5 min.", "r²SCAN single point, 2 runs (16 atoms, 80 k-points, spin-polarised, light settings): 7 to 19 s each on 16 vCPUs.", "r²SCAN relaxation (8 atoms, 160 k-points, 8 steps): 16 s on 16 vCPUs (Intel Xeon).", "r²SCAN relaxation (8 atoms, 72 k-points, 3 steps): 19 s on 4 vCPUs (Intel Xeon).", "r²SCAN single point with band energies (8 atoms, 180 k-points, bands at 180 k-points): 7 s on 16 vCPUs (AMD EPYC).", "Together these used 53 vCPU-minutes."]}}